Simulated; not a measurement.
{"formula": "FeRh3", "space_group": "Cmmm", "property": "altermagnetism and spin splitting", "method": {"name": "r²SCAN", "program": "dft", "known_error": "Its classing of a given order agreed with a second analysis for all 137 antiferromagnets in our tests, so it is as sure as the calculated order and structure."}, "notes": ["The remaining notes are on the crystal's structure and ground state.", "r²SCAN puts the magnetic metals Cr, Fe and Co too low in energy beside many of their compounds, so one that has been made can seem unstable, most of all where that element is among its competing phases.", "r²SCAN can give a metal moments that are too large, or that the real one lacks, and can choose the wrong order."], "caution": "The crystal's structure or ground state is in some doubt; see the notes after the results.", "values": {"is_altermagnet": false, "largest_spin_moment_within_a_sphere_μB": 3.35}, "structure": {"cell": {"a": 5.374, "b": 7.434, "c": 2.695}, "sites": [["Fe", "2a", 0, 0, 0], ["Rh", "2b", 0.5, 0, 0], ["Rh", "4f", 0.25, 0.25, 0.5]], "relaxed_in": "r²SCAN", "starting_structure": "a calculated one from the Alexandria database"}, "ground_state": {"method": "r²SCAN", "program": "dft", "energy_above_hull_meV_per_atom": 26, "magnetic_order": "antiferromagnetic"}, "notes_on_the_results": {"notes": ["In the calculated order, spins are parallel out to 2.69 Å, and opposed in all of the Fe–Fe pairs at 4.59 Å and in all at 5.32 Å. The real crystal's pattern can be another.", "It isn't an altermagnet, since a translation takes one spin's atoms to the other's, which makes the two spins' bands the same at every k-point. None of the orders that were searched is one.", "The remaining notes are on the crystal's structure and ground state.", "Another structure of this formula, one from the Materials Project in space group P6_3/mmc, lies 6 meV per atom below the crystal."]}}